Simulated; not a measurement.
{"series": "Responses to fields and strains: ZrO2 with 2 X on cation sites and 2 anion vacancies, in a cell of 32 formula units, stress-free", "what_changes": "the element X", "about": "These values are gathered from the members' own records, and the series may have further members that aren't given here. A pair of members is compared in the methods that have both. The methods disagree on it if two put it in opposite orders, each by more than any stated margin, and it's otherwise too close to tell if one is within that margin. Signs are counted likewise. A percentage is null where the mean size is within the margin. Agreement between methods doesn't show that they're right.", "quantities": [{"quantity": "the polar phase's mean static permittivity", "methods_and_checks": ["DFT, for one domain at 0 K, from structures that the learned potential PET-MAD proposed. Each functional has its own relaxations. Against measurements, the static permittivity of stress-free cells in r²SCAN+rVV10 had errors of −31 to +145% (8 values) in HfO2 and its alloys and −11 to +27% (6 values) in ZrO2 and its alloys."], "members": [{"member": "Sr", "r²SCAN+rVV10": 25.5, "r²SCAN": 26.6, "PBEsol": 26.8, "LDA": 25.2, "HSE06": 26.0}, {"member": "Mg", "note": "Its own record lists a doubt. The polar phase's ions don't respond linearly to fields of ±1 MV/cm in r²SCAN+rVV10, so its linear values may hold only for much smaller ones.", "r²SCAN+rVV10": 28.6, "r²SCAN": 27.9, "PBEsol": 28.2, "HSE06": 26.3}, {"member": "Ca", "note": "In every method the polar cell lies 42% of the way from the pure phase to the tetragonal phase, so its piezoelectric constants can be far from an undistorted one's.", "r²SCAN+rVV10": 32.2, "r²SCAN": 33.2, "PBEsol": 32.8, "HSE06": 31.4}, {"member": "Ba", "r²SCAN+rVV10": 25.9, "r²SCAN": 27.2, "PBEsol": 27.4, "LDA": 25.4, "HSE06": 27.2}, {"member": "Be", "r²SCAN+rVV10": 23.2, "r²SCAN": 23.9, "PBEsol": 24.4, "LDA": 22.8, "HSE06": 22.9}, {"member": "Zn", "r²SCAN+rVV10": 26.6, "r²SCAN": 27.2, "PBEsol": 27.5, "LDA": 27.1, "HSE06": 26.1}, {"member": "Cd", "r²SCAN+rVV10": 24.5, "r²SCAN": 25.3, "PBEsol": 25.8, "LDA": 24.4, "HSE06": 24.4}, {"member": "Pb", "r²SCAN+rVV10": 26.0, "r²SCAN": 26.9, "PBEsol": 27.4, "LDA": 25.6, "HSE06": 26.0}, {"member": "Ni", "note": "Its own record lists a doubt. In LDA the polar phase's gap is under 0.6 eV, where a functional's error in the gap can weigh heavily on the responses.", "r²SCAN+rVV10": 26.8, "r²SCAN": 26.9, "PBEsol": 27.2, "LDA": 27.6, "HSE06": 25.7}, {"member": "Co", "r²SCAN+rVV10": 24.9, "r²SCAN": 25.6, "PBEsol": 26.3, "HSE06": 24.5}, {"member": "Mn", "r²SCAN+rVV10": 24.7, "r²SCAN": 25.4, "PBEsol": 26.2, "LDA": 24.7, "HSE06": 24.4}], "agreement": {"margin": 0.3, "all methods": {"on_each_member's_sign": {"agree": 11, "disagree": 0}, "on_each_pair's_order": {"agree": 38, "disagree": 4, "too_close_to_tell": 13}}, "r²SCAN against r²SCAN+rVV10": {"on_each_member's_sign": {"agree": 11, "disagree": 0}, "on_each_pair's_order": {"agree": 44, "disagree": 0, "too_close_to_tell": 11}, "mean_difference": 0.655, "mean_absolute_difference_as_percent_of_the_mean_size": 3.0, "mean_absolute_difference_in_changes_between_members_as_percent_of_their_mean_size": 21.9}, "PBEsol against r²SCAN+rVV10": {"on_each_member's_sign": {"agree": 11, "disagree": 0}, "on_each_pair's_order": {"agree": 47, "disagree": 0, "too_close_to_tell": 8}, "mean_difference": 1.01, "mean_absolute_difference_as_percent_of_the_mean_size": 4.1, "mean_absolute_difference_in_changes_between_members_as_percent_of_their_mean_size": 24.3}, "HSE06 against r²SCAN+rVV10": {"on_each_member's_sign": {"agree": 11, "disagree": 0}, "on_each_pair's_order": {"agree": 39, "disagree": 3, "too_close_to_tell": 13}, "mean_difference": -0.364, "mean_absolute_difference_as_percent_of_the_mean_size": 2.6, "mean_absolute_difference_in_changes_between_members_as_percent_of_their_mean_size": 38.7}, "LDA against r²SCAN+rVV10": {"on_each_member's_sign": {"agree": 8, "disagree": 0}, "on_each_pair's_order": {"agree": 24, "disagree": 0, "too_close_to_tell": 4}, "mean_difference": -0.05, "mean_absolute_difference_as_percent_of_the_mean_size": 1.5, "mean_absolute_difference_in_changes_between_members_as_percent_of_their_mean_size": 37.5}}}, {"quantity": "the polar phase's e33, in C/m²", "methods_and_checks": ["DFT, for one domain at 0 K, from structures that the learned potential PET-MAD proposed. Each functional has its own relaxations. Signs are for an axis along the polarisation, as counted from the fluorite structure. This quantity wasn't checked against measurements in HfO2 or ZrO2."], "members": [{"member": "Sr", "r²SCAN": -1.37, "LDA": -1.73}, {"member": "Mg", "note": "Its own record lists a doubt. The polar phase's ions don't respond linearly to fields of ±1 MV/cm in r²SCAN+rVV10, so its linear values may hold only for much smaller ones.", "r²SCAN": -0.66, "HSE06": -0.65}, {"member": "Ca", "note": "In every method the polar cell lies 42% of the way from the pure phase to the tetragonal phase, so its piezoelectric constants can be far from an undistorted one's.", "r²SCAN": 0.23, "PBEsol": 0.24, "HSE06": 0.19}, {"member": "Ba", "r²SCAN": -1.57, "PBEsol": -1.68, "LDA": -1.94, "HSE06": -1.6}, {"member": "Be", "r²SCAN": -0.82, "PBEsol": -0.89, "LDA": -1.06, "HSE06": -0.78}, {"member": "Zn", "r²SCAN": -0.92, "LDA": -1.03, "HSE06": -0.88}, {"member": "Cd", "r²SCAN": -1.05, "PBEsol": -1.17, "LDA": -1.41, "HSE06": -0.96}, {"member": "Pb", "r²SCAN": -1.25, "PBEsol": -1.38, "LDA": -1.64, "HSE06": -1.18}, {"member": "Ni", "note": "Its own record lists a doubt. In LDA the polar phase's gap is under 0.6 eV, where a functional's error in the gap can weigh heavily on the responses.", "r²SCAN": -0.78, "PBEsol": -0.91, "LDA": -0.77, "HSE06": -0.76}, {"member": "Co", "r²SCAN": -1.14, "PBEsol": -1.3, "HSE06": -1.05}, {"member": "Mn", "r²SCAN": -1.11, "LDA": -1.5, "HSE06": -1.01}]}, {"quantity": "the polar phase's d33 with its plane clamped, in pm/V", "methods_and_checks": ["DFT, for one domain at 0 K, from structures that the learned potential PET-MAD proposed. Each functional has its own relaxations. Signs are for an axis along the polarisation, as counted from the fluorite structure. This quantity wasn't checked against measurements in HfO2 or ZrO2."], "members": [{"member": "Sr", "r²SCAN": -4.06, "PBEsol": -4.42, "LDA": -5.04, "HSE06": -3.69}, {"member": "Mg", "note": "Its own record lists a doubt. The polar phase's ions don't respond linearly to fields of ±1 MV/cm in r²SCAN+rVV10, so its linear values may hold only for much smaller ones.", "r²SCAN": -1.63, "PBEsol": -2.05, "HSE06": -1.6}, {"member": "Ca", "note": "In every method the polar cell lies 42% of the way from the pure phase to the tetragonal phase, so its piezoelectric constants can be far from an undistorted one's.", "r²SCAN": 0.72, "PBEsol": 0.78, "HSE06": 0.58}, {"member": "Ba", "r²SCAN": -5.0, "PBEsol": -5.54, "LDA": -6.16, "HSE06": -5.08}, {"member": "Be", "r²SCAN": -2.36, "PBEsol": -2.67, "LDA": -3.04, "HSE06": -2.17}, {"member": "Zn", "r²SCAN": -2.47, "PBEsol": -2.8, "LDA": -2.56, "HSE06": -2.29}, {"member": "Cd", "r²SCAN": -2.91, "PBEsol": -3.37, "LDA": -3.94, "HSE06": -2.57}, {"member": "Pb", "r²SCAN": -3.76, "PBEsol": -4.37, "LDA": -5.08, "HSE06": -3.45}, {"member": "Ni", "note": "Its own record lists a doubt. In LDA the polar phase's gap is under 0.6 eV, where a functional's error in the gap can weigh heavily on the responses.", "r²SCAN": -2.04, "PBEsol": -2.49, "LDA": -1.74, "HSE06": -1.95}, {"member": "Co", "r²SCAN": -3.12, "PBEsol": -3.72, "HSE06": -2.77}, {"member": "Mn", "r²SCAN": -3.04, "PBEsol": -3.6, "LDA": -4.13, "HSE06": -2.67}]}, {"quantity": "the tetragonal phase's mean static permittivity", "methods_and_checks": ["DFT, for one domain at 0 K, from structures that the learned potential PET-MAD proposed. Each functional has its own relaxations. Against measurements, the static permittivity of stress-free cells in r²SCAN+rVV10 had errors of −31 to +145% (8 values) in HfO2 and its alloys and −11 to +27% (6 values) in ZrO2 and its alloys."], "members": [{"member": "Sr", "r²SCAN+rVV10": 49.8, "r²SCAN": 70.9, "PBEsol": 52.1, "LDA": 38.2, "HSE06": 83.0}, {"member": "Mg", "r²SCAN+rVV10": 40.2, "PBEsol": 43.9, "LDA": 36.2, "HSE06": 42.6}, {"member": "Ca", "note": "In r²SCAN, PBEsol and HSE06 the tetragonal cell has distorted with the cell's own period, and only 49 to 62% of the Hf and Zr that could have eight bonds keep them. That can halve its permittivity. The other methods are in a less distorted form. In r²SCAN+rVV10 the tetragonal cell would deform if it were wholly free, so its permittivity is only that of a held cell. The other methods weren't tested for that.", "PBEsol": 44.2, "LDA": 36.0, "HSE06": 33.5}, {"member": "Ba", "note": "In every method the tetragonal cell has distorted with the cell's own period, and only 44 to 62% of the Hf and Zr that could have eight bonds keep them. That can halve its permittivity.", "r²SCAN+rVV10": 38.5, "r²SCAN": 38.6, "PBEsol": 41.5, "LDA": 38.5, "HSE06": 36.8}, {"member": "Be", "note": "In HSE06 the tetragonal cell has distorted with the cell's own period, and only 44% of the Hf and Zr that could have eight bonds keep them. That can halve its permittivity. The other methods are in a less distorted form.", "r²SCAN+rVV10": 37.5, "r²SCAN": 41.7, "PBEsol": 40.6, "LDA": 34.7, "HSE06": 29.8}, {"member": "Zn", "r²SCAN+rVV10": 40.4, "r²SCAN": 42.9, "PBEsol": 43.0, "LDA": 37.9, "HSE06": 41.1}, {"member": "Cd", "note": "In HSE06 the tetragonal cell has distorted with the cell's own period, and only 40% of the Hf and Zr that could have eight bonds keep them. That can halve its permittivity. The other methods are in a less distorted form.", "r²SCAN+rVV10": 45.3, "r²SCAN": 50.2, "PBEsol": 47.1, "LDA": 38.8, "HSE06": 39.1}, {"member": "Pb", "note": "In r²SCAN, PBEsol and HSE06 the tetragonal cell has distorted with the cell's own period, and only 71% of the Hf and Zr that could have eight bonds keep them. That can halve its permittivity. The other methods are in a less distorted form.", "r²SCAN+rVV10": 36.8, "r²SCAN": 37.5, "PBEsol": 39.1, "LDA": 40.5, "HSE06": 36.4}, {"member": "Ni", "note": "In HSE06 the tetragonal cell has distorted with the cell's own period, and only 53% of the Hf and Zr that could have eight bonds keep them. That can halve its permittivity. The other methods are in a less distorted form.", "r²SCAN+rVV10": 38.2, "r²SCAN": 40.3, "PBEsol": 41.0, "LDA": 36.3, "HSE06": 33.4}, {"member": "Co", "r²SCAN+rVV10": 40.3, "r²SCAN": 43.5, "PBEsol": 44.6, "LDA": 37.5, "HSE06": 41.7}, {"member": "Mn", "r²SCAN+rVV10": 40.4, "r²SCAN": 44.1, "PBEsol": 44.8, "LDA": 37.3, "HSE06": 41.9}]}, {"quantity": "the monoclinic phase's mean static permittivity", "methods_and_checks": ["DFT, for one domain at 0 K, from structures that the learned potential PET-MAD proposed. Each functional has its own relaxations. Against measurements, the static permittivity of stress-free cells in r²SCAN+rVV10 had errors of −31 to +145% (8 values) in HfO2 and its alloys and −11 to +27% (6 values) in ZrO2 and its alloys."], "members": [{"member": "Sr", "r²SCAN+rVV10": 20.8, "r²SCAN": 21.0, "PBEsol": 21.3, "LDA": 19.7, "HSE06": 20.2}, {"member": "Mg", "r²SCAN+rVV10": 18.7, "r²SCAN": 19.2, "PBEsol": 19.6, "LDA": 18.5, "HSE06": 18.5}, {"member": "Ca", "r²SCAN+rVV10": 19.3, "r²SCAN": 19.7, "PBEsol": 20.1, "LDA": 18.9, "HSE06": 19.1}, {"member": "Ba", "r²SCAN+rVV10": 20.4, "r²SCAN": 20.9, "PBEsol": 21.3, "LDA": 19.9, "HSE06": 20.3}, {"member": "Be", "r²SCAN+rVV10": 18.2, "r²SCAN": 18.6, "PBEsol": 19.1, "LDA": 17.9, "HSE06": 17.9}, {"member": "Zn", "r²SCAN+rVV10": 19.2, "r²SCAN": 19.6, "PBEsol": 20.1, "LDA": 19.0, "HSE06": 18.9}, {"member": "Cd", "r²SCAN+rVV10": 19.3, "r²SCAN": 19.8, "PBEsol": 20.2, "LDA": 19.0, "HSE06": 19.1}, {"member": "Pb", "r²SCAN+rVV10": 21.2, "r²SCAN": 21.9, "PBEsol": 22.5, "LDA": 21.2, "HSE06": 21.7}, {"member": "Ni", "note": "Its own record lists a doubt. In LDA the monoclinic phase's gap is under 0.6 eV, where a functional's error in the gap can weigh heavily on the responses.", "r²SCAN+rVV10": 18.8, "r²SCAN": 19.3, "PBEsol": 19.9, "LDA": 18.9, "HSE06": 18.6}, {"member": "Co", "note": "Its own record lists a doubt. In LDA the monoclinic phase's gap is under 0.6 eV, where a functional's error in the gap can weigh heavily on the responses.", "r²SCAN+rVV10": 19.2, "r²SCAN": 19.6, "PBEsol": 20.2, "LDA": 19.1, "HSE06": 18.8}, {"member": "Mn", "r²SCAN+rVV10": 19.3, "r²SCAN": 19.7, "PBEsol": 20.4, "LDA": 19.2, "HSE06": 19.0}], "agreement": {"margin": 0.2, "all methods": {"on_each_member's_sign": {"agree": 11, "disagree": 0}, "on_each_pair's_order": {"agree": 39, "disagree": 0, "too_close_to_tell": 16}}, "r²SCAN against r²SCAN+rVV10": {"on_each_member's_sign": {"agree": 11, "disagree": 0}, "on_each_pair's_order": {"agree": 43, "disagree": 0, "too_close_to_tell": 12}, "mean_difference": 0.445, "mean_absolute_difference_as_percent_of_the_mean_size": 2.3, "mean_absolute_difference_in_changes_between_members_as_percent_of_their_mean_size": 12.3}, "PBEsol against r²SCAN+rVV10": {"on_each_member's_sign": {"agree": 11, "disagree": 0}, "on_each_pair's_order": {"agree": 41, "disagree": 0, "too_close_to_tell": 14}, "mean_difference": 0.936, "mean_absolute_difference_as_percent_of_the_mean_size": 4.8, "mean_absolute_difference_in_changes_between_members_as_percent_of_their_mean_size": 21.1}, "LDA against r²SCAN+rVV10": {"on_each_member's_sign": {"agree": 11, "disagree": 0}, "on_each_pair's_order": {"agree": 39, "disagree": 0, "too_close_to_tell": 16}, "mean_difference": -0.282, "mean_absolute_difference_as_percent_of_the_mean_size": 1.5, "mean_absolute_difference_in_changes_between_members_as_percent_of_their_mean_size": 33.0}, "HSE06 against r²SCAN+rVV10": {"on_each_member's_sign": {"agree": 11, "disagree": 0}, "on_each_pair's_order": {"agree": 42, "disagree": 0, "too_close_to_tell": 13}, "mean_difference": -0.209, "mean_absolute_difference_as_percent_of_the_mean_size": 1.5, "mean_absolute_difference_in_changes_between_members_as_percent_of_their_mean_size": 25.6}}}]}